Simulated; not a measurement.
{"property": "binding energies and charge levels of a defect pair", "host": "germanium", "formula": "Ge", "space_group": "Fd-3m", "defect": "Sb on a site of Ge next to a vacancy of Ge", "symbol": "Sb_Ge–v_Ge", "method": "The defects' values and the gaps are calculated by DFT, and not measured. The main ones are the hybrid HSE06's, with r²SCAN's beside them where those were obtained. The program is the DFT code, a plane-wave PAW code, at 420 eV, with one mean-value k-point in each supercell. In every functional the cell is held at r²SCAN's lattice, and the host's sites and the distances between them are r²SCAN's. At each charge r²SCAN relaxed many starts in the small cell (sites, bonds made or broken, spins and random moves), and the best of those in the main cell. HSE06 then relaxed the best few at the charges that might be stable, with further starts where a carrier might settle on one atom. In the main cell the lowest states' energies add r²SCAN's change from that k-point to a 2×2×2 mesh. Charged cells have Kumagai and Oba's correction (Phys. Rev. B 89, 195205), by our own code, with the static permittivity. Band edges are the perfect crystal's in the same functional, a hybrid's from a coarse mesh plus r²SCAN's change to a fine one, and they aren't shifted to the measured gap. As a check of the size, r²SCAN's lowest structures were relaxed again in the large cell. There is no spin–orbit coupling, dispersion term or vibrational energy. Each run's spin is collinear and fixed. Open shells with no net spin were tried only on dangling bonds in a covalent crystal, or where some moments had turned over by themselves. Holes on separate anions were mostly tried only with parallel spins, so their net spin is undecided.", "known_error": "Against 60 measured levels of pairs, most of them in Si and none a deep one in an oxide, this method's HSE06 missed by 0.09 eV on average and by at most 0.42, so close levels or spins may be in the wrong order, and 14 of the 60 came out metastable or at or beyond a band's edge. Against 18 measured binding energies HSE06 missed by 0.21 eV on average and by at most 0.74, nearly always binding too strongly. Other functionals' values weren't checked against measurements. Levels in wide-gap oxides and nitrides are probably less sure, since they move with the share of exact exchange. The large cell moved about 95% of r²SCAN's levels and bindings by 0.09 eV or less, though it tends to move a layered host's further. Searching 61 defects again, with three times the random moves, found a lower state in HSE06 for 5 of them, by 0.2 to 0.5 eV, and at 7 of 183 stable charges.", "definitions": "The two parts are nearest neighbours of their kinds of site, and an interstitial lies beside its partner or on an atom beside it. A binding energy is the separate parts' energy less the pair's, so it's positive where they attract. At a fixed charge the parts share it in the cheapest way that their counted states allow, which may leave a hole (h⁺) or an electron (e⁻) to the crystal. At a given Fermi level each has its own stable charge, and electrons come and go at that level. A neutral defect is the lowest of its neutral state and its charged ones with their carriers given to the crystal, at the band's edge or self-trapped. Each charge has the lowest sites, shape and spin that were found for it, so a level may join states on unlike sites. Levels are thermodynamic. Stable charges, structures and unlabelled values are HSE06's. A level at or just beyond an edge is of a localised state, and may lie inside the real gap, above all where HSE06's is too narrow. Another functional's values are for the same charges, from its own valence band, and may lie outside its own gap. They're left out where no such state was obtained in it, or its lowest isn't counted. A state isn't counted if a carrier has over 30% of its weight spread on the far half of the atoms, so shallow, hydrogen-like levels are missing, and such a donor or acceptor shows as charged across the gap. Nor is one in which the host breaks down at an extreme charge, by joining its anions with more holes than the parts bring or by further atoms leaving their sites, though most that have a milder charge's shape do count, as do most pairs with v_O at +2. Such states weren't searched in full. A state's energy is its cell's less the perfect cell's, with its electrons exchanged at the valence band's top and no reservoir for its atoms. Its nearest atoms are in Å from its middle. An atom's moment is the spin in its share of the cell, which can be a neighbour's dangling bond's. A small v is a vacancy.", "notes_with_values_in_HSE06_unless_they_name_another_method": ["Some of these results are doubtful; see the notes after them."], "band_gap_eV": {"HSE06": 0.75, "r2SCAN": 0.35}, "binding_energies": {"at_fixed_charge": [{"reaction": "Sb_Ge(+1) + v_Ge(-1) → Sb_Ge–v_Ge(0)", "binding_eV": {"HSE06": 1.05}}, {"reaction": "Sb_Ge(+1) + v_Ge(-2) → Sb_Ge–v_Ge(-1)", "binding_eV": {"HSE06": 1.18, "r2SCAN": 1.18, "r2SCAN_in_the_large_cell": 1.18}}, {"reaction": "Sb_Ge(+1) + v_Ge(-3) → Sb_Ge–v_Ge(-2)", "binding_eV": {"HSE06": 1.41, "r2SCAN": 1.41, "r2SCAN_in_the_large_cell": 1.38}}, {"reaction": "Sb_Ge(+1) + v_Ge(-4) → Sb_Ge–v_Ge(-3)", "binding_eV": {"HSE06": 1.57, "r2SCAN": 1.56, "r2SCAN_in_the_large_cell": 1.53}}], "by_fermi_level_in_HSE06": [{"fermi_level": "the valence band's top", "reaction": "Sb_Ge(+1) + v_Ge(0) + e⁻ → Sb_Ge–v_Ge(0)", "binding_eV": {"HSE06": 0.88}}, {"fermi_level": "mid-gap", "reaction": "Sb_Ge(+1) + v_Ge(-2) + e⁻ → Sb_Ge–v_Ge(-2)", "binding_eV": {"HSE06": 1.2}}, {"fermi_level": "the conduction band's bottom", "reaction": "Sb_Ge(+1) + v_Ge(-4) → Sb_Ge–v_Ge(-3)", "binding_eV": {"HSE06": 1.57}}], "between_neutral_defects_in_HSE06": {"binding_eV": {"HSE06": 1.63}, "with_their_carriers_in_the_crystal": ["Sb_Ge(+1)"]}}, "stable_charges_in_HSE06": [0, -1, -2, -3], "charge_transition_levels": [{"transition": "(0/-1)", "above_valence_band_eV": {"HSE06": 0.2}, "below_conduction_band_in_HSE06_eV": 0.55}, {"transition": "(-1/-2)", "above_valence_band_eV": {"HSE06": 0.36, "r2SCAN": 0.23, "r2SCAN_in_the_large_cell": 0.19}, "below_conduction_band_in_HSE06_eV": 0.39}, {"transition": "(-2/-3)", "above_valence_band_eV": {"HSE06": 0.55, "r2SCAN": 0.43, "r2SCAN_in_the_large_cell": 0.4}, "below_conduction_band_in_HSE06_eV": 0.2}], "parts_alone": {"Sb_Ge": {"stable_charges_in_HSE06": [1], "charge_transition_levels": []}, "v_Ge": {"stable_charges_in_HSE06": [0, -1, -2, -3, -4], "charge_transition_levels": [{"transition": "(0/-1)", "above_valence_band_eV": {"HSE06": 0.17, "r2SCAN": 0.11, "r2SCAN_in_the_large_cell": 0.1}, "below_conduction_band_in_HSE06_eV": 0.58}, {"transition": "(-1/-2)", "above_valence_band_eV": {"HSE06": 0.33, "r2SCAN": 0.24, "r2SCAN_in_the_large_cell": 0.24}, "below_conduction_band_in_HSE06_eV": 0.42}, {"transition": "(-2/-3)", "above_valence_band_eV": {"HSE06": 0.58, "r2SCAN": 0.46, "r2SCAN_in_the_large_cell": 0.39}, "below_conduction_band_in_HSE06_eV": 0.17}, {"transition": "(-3/-4)", "above_valence_band_eV": {"HSE06": 0.71, "r2SCAN": 0.59, "r2SCAN_in_the_large_cell": 0.55}, "below_conduction_band_in_HSE06_eV": 0.04}], "levels_at_or_just_beyond_an_edge_in_HSE06": [{"transition": "(+1/0)", "above_valence_band_eV": {"HSE06": -0.02, "r2SCAN": -0.18, "r2SCAN_in_the_large_cell": -0.07}, "below_conduction_band_in_HSE06_eV": 0.77}]}}, "states": [{"method": "HSE06", "charge": 2, "stable_for_fermi_levels_eV": null, "net_spin_μB": 1, "structure": "One Sb lies 0.52 Å from a 4-fold site of Ge, with 3 Ge at 2.67 to 2.70 Å. A 4-fold site of Ge is empty, 1.94 Å from the Sb. Its largest moments, in μB, are 0.42 on Ge.", "energy_eV": {"HSE06": 2105.944}, "of_which_Kumagai_Oba_correction_eV": 0.089}, {"method": "HSE06, with r²SCAN's change to the finer mesh in its energy", "charge": 1, "stable_for_fermi_levels_eV": null, "net_spin_μB": 0, "structure": "One Sb lies 0.42 Å from a 4-fold site of Ge, with 3 Ge at 2.66 Å. A 4-fold site of Ge is empty, 2.04 Å from the Sb.", "energy_eV": {"HSE06": 2105.704}, "of_which_Kumagai_Oba_correction_eV": -0.008}, {"method": "HSE06, with r²SCAN's change to the finer mesh in its energy", "charge": 0, "stable_for_fermi_levels_eV": [0.0, 0.2], "net_spin_μB": 1, "structure": "One Sb lies 0.38 Å from a 4-fold site of Ge, with 3 Ge at 2.64 to 2.67 Å. A 4-fold site of Ge is empty, 2.08 Å from the Sb. Its largest moments, in μB, are 0.43 on Ge.", "energy_eV": {"HSE06": 2105.682}, "of_which_Kumagai_Oba_correction_eV": 0, "nearest_atoms": ["Sb -0.59 0.62 0.59", "Ge 1.75 -1.99 0.50", "Ge -0.50 -1.99 -1.75", "Ge 1.94 0.72 -1.94", "Ge -2.29 2.28 -0.58", "Ge 0.58 2.28 2.29", "Ge -2.26 -0.62 2.26"], "next_state_found": {"method": "HSE06, with r²SCAN's change to the finer mesh in its energy", "higher_by_eV": {"HSE06": 0.09}, "net_spin_μB": 1, "structure": "One Sb lies 0.43 Å from a 4-fold site of Ge, with 4 Ge at 2.65 to 3.33 Å. A 4-fold site of Ge is empty, 2.03 Å from the Sb. Its largest moments, in μB, are 0.18 on Ge."}}, {"method": "HSE06, with r²SCAN's change to the finer mesh in its energy", "charge": -1, "stable_for_fermi_levels_eV": [0.2, 0.36], "net_spin_μB": 2, "structure": "One Sb lies 0.45 Å from a 4-fold site of Ge, with 6 Ge at 2.67 to 3.40 Å. A 4-fold site of Ge is empty, 2.00 Å from the Sb. Its largest moments, in μB, are 0.23 on Ge, 0.23 on Ge and 0.23 on Ge.", "energy_eV": {"HSE06": 2105.884}, "of_which_Kumagai_Oba_correction_eV": 0.11, "nearest_atoms": ["Sb 0.58 0.58 -0.58", "Ge 0.61 -1.82 1.82", "Ge -1.82 0.61 1.82", "Ge -1.82 -1.82 -0.61", "Ge 2.27 -0.59 -2.27", "Ge -0.59 2.27 -2.27", "Ge 2.27 2.27 0.59"], "next_state_found": {"method": "HSE06, with r²SCAN's change to the finer mesh in its energy", "higher_by_eV": {"HSE06": 0.0}, "net_spin_μB": 0, "structure": "One Sb lies 0.43 Å from a 4-fold site of Ge, with 5 Ge at 2.66 to 3.40 Å. A 4-fold site of Ge is empty, 2.03 Å from the Sb."}}, {"method": "HSE06, with r²SCAN's change to the finer mesh in its energy", "charge": -2, "stable_for_fermi_levels_eV": [0.36, 0.55], "net_spin_μB": 1, "structure": "One Sb lies 0.42 Å from a 4-fold site of Ge, with 6 Ge at 2.65 to 3.40 Å. A 4-fold site of Ge is empty, 2.04 Å from the Sb. Its largest moments, in μB, are 0.17 on Ge and 0.15 on Ge.", "energy_eV": {"HSE06": 2106.239}, "of_which_Kumagai_Oba_correction_eV": 0.332, "nearest_atoms": ["Sb 0.59 -0.60 -0.58", "Ge -1.74 -0.53 1.74", "Ge -1.77 1.85 -0.54", "Ge 0.55 1.86 1.77", "Ge 2.27 -2.27 0.59", "Ge -0.60 -2.27 -2.27", "Ge 2.26 0.60 -2.27"], "next_state_found": {"method": "HSE06, with r²SCAN's change to the finer mesh in its energy", "higher_by_eV": {"HSE06": 0.03}, "net_spin_μB": 1, "structure": "One Sb lies 0.53 Å from a 4-fold site of Ge, with 6 Ge at 2.68 to 3.35 Å. A 4-fold site of Ge is empty, 1.93 Å from the Sb. Its largest moments, in μB, are 0.25 on Ge."}}, {"method": "HSE06, with r²SCAN's change to the finer mesh in its energy", "charge": -3, "stable_for_fermi_levels_eV": [0.55, 0.75], "net_spin_μB": 0, "structure": "One Sb lies 0.44 Å from a 4-fold site of Ge, with 6 Ge at 2.65 to 3.31 Å. A 4-fold site of Ge is empty, 2.01 Å from the Sb.", "energy_eV": {"HSE06": 2106.792}, "of_which_Kumagai_Oba_correction_eV": 0.666, "nearest_atoms": ["Sb -0.58 -0.58 -0.59", "Ge 1.71 1.72 -0.52", "Ge -0.56 1.77 1.74", "Ge 1.77 -0.56 1.74", "Ge -2.28 0.60 -2.26", "Ge 0.60 -2.28 -2.26", "Ge -2.26 -2.26 0.60"], "next_state_found": {"method": "HSE06, with r²SCAN's change to the finer mesh in its energy", "higher_by_eV": {"HSE06": 0.19}, "net_spin_μB": 0, "structure": "One Sb lies between the sites, with 6 Ge at 2.86 to 2.87 Å. A 4-fold site of Ge is empty, 1.24 Å from the Sb. A 4-fold site of Ge is empty, 1.22 Å from the Sb. The two empty sites are 2.46 Å apart."}}], "search": {"charges_tried": [-5, -4, -3, -2, -1, 0, 1, 2, 3], "r2SCAN_relaxations_in_the_small_cell": 422, "r2SCAN_relaxations_in_the_main_cell": 73, "HSE06_relaxations": 15}, "host_crystal": {"lattice": "relaxed in r²SCAN", "primitive_cell_Å": ["0.0000 2.8377 -2.8377", "-2.8373 -2.8377 0.0000", "0.0000 2.8377 2.8377"], "atoms_Å": ["Ge -2.1280 0.7094 -2.1283", "Ge -0.7093 2.1283 2.1283"], "static_permittivity_in_r2SCAN_xx_yy_zz": [17.6, 17.6, 17.6], "supercells": {"small": {"atoms": 64, "nearest_image_Å": 11.3}, "main": {"atoms": 216, "nearest_image_Å": 17.0, "matrix": [[3, 6, 3], [3, 0, 3], [3, 0, -3]], "k_point": [0.23, -0.23, -0.25]}, "large": {"atoms": 440, "nearest_image_Å": 23.7}}}, "notes_on_the_results": {"notes_with_values_in_HSE06_unless_they_name_another_method": ["Sb_Ge–v_Ge(-1) has another spin within 0.1 eV, so its spin is undecided.", "v_Ge(0) has another spin within 0.1 eV, so its spin is undecided.", "v_Ge(-1) has another spin within 0.1 eV, so its spin is undecided.", "v_Ge(-2) has another spin within 0.1 eV, so its spin is undecided."]}, "run_times": ["search of many r²SCAN relaxations, four at a time, in the small cell, 14 runs (63 to 64 atoms): 990 to 2,988 s each on 16 vCPUs (AMD EPYC).", "r²SCAN relaxation, in the main cell: 79 s on 32 vCPUs (AMD EPYC).", "r²SCAN relaxation, in the main cell, 76 runs: 6 to 22 s each on one H100.", "HSE06 band edges, in the primitive cell (2 atoms): 10 s on 32 vCPUs (AMD EPYC).", "r²SCAN band edges, in the primitive cell, 2 runs (2 atoms): 6 to 20 s each on 32 vCPUs (AMD EPYC).", "HSE06 relaxation, in the main cell, 16 runs: 16 to 100 s each on one H100.", "r²SCAN single point, in the main cell on 2×2×2 k-points: 239 s on 32 vCPUs (AMD EPYC).", "r²SCAN single point, in the main cell on 2×2×2 k-points, 28 runs: 11 to 23 s each on one H100.", "r²SCAN single point, in the main cell, 13 runs: 5 to 8 s each on one H100.", "r²SCAN relaxation, in the large cell, 6 runs: 14 to 54 s each on one H100."]}